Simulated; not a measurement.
{"formula": "Ca3In3SnBi2", "space_group": "P-62m", "property": "relaxed structure and formation energy", "method": {"name": "r²SCAN+rVV10", "program": "dft"}, "notes": ["A learned potential took the relaxation's first steps, and DFT finished it. No distortion of lower symmetry was looked for, except any that an order of spins or orbitals brings, so the crystal may be unstable against one.", "The values with spin–orbit coupling rest on a further run, with no atom moved. All the others leave it out.", "The hull is built from a list of measured and predicted phases of these elements, in the same method. Most of those were relaxed by a learned potential and then loosely by DFT, which in a few left the potential's cell as it was.", "Without spin–orbit coupling, which lowers free atoms of Tl, Pb, Bi and Po, the cohesive energy is too high.", "The states at the Fermi level are averaged over about 0.1 eV.", "Our list of phases has no other structure of this formula, so none was compared."], "caution": "Some of these results are doubtful; see the notes after them.", "structure": {"cell": {"a": 8.259, "c": 4.524}, "sites": [["Ca", "3f", 0.3976, 0, 0], ["In", "3g", 0.7535, 0, 0.5], ["Sn", "1a", 0, 0, 0], ["Bi", "2d", "1/3", "2/3", 0.5]], "relaxed_in": "r²SCAN+rVV10", "before_relaxation": {"source": "a calculated one from the Alexandria database", "space_group": "P-62m", "cell": {"a": 8.401, "c": 4.53}, "sites": [["Ca", "3f", 0.3983, 0, 0], ["In", "3g", 0.7507, 0, 0.5], ["Sn", "1a", 0, 0, 0], ["Bi", "2d", "1/3", "2/3", 0.5]]}}, "values": {"formation_energy_eV_per_atom": -0.539, "energy_above_hull_meV_per_atom": 101, "cohesive_energy_eV_per_atom": 3.11, "band_gap_eV": 0.0, "states_at_fermi_level_per_eV_per_atom": 0.44, "unenhanced_sommerfeld_coefficient_mJ_per_K2_per_mol_of_atoms": 1.03, "density_g_per_cm3": 6.22, "volume_Å3_per_atom": 29.7, "magnetic_order": "none", "formation_energy_with_spin_orbit_eV_per_atom": -0.529, "band_gap_with_spin_orbit_eV": 0.0, "states_at_fermi_level_with_spin_orbit_per_eV_per_atom": 0.45, "dimensions_of_bonding": 3, "is_polar": false, "nearest_neighbours_Å": {"In–Sn": 3.04, "In–Bi": 3.17, "Ca–Sn": 3.28}, "neighbours": {"Ca": "1 Sn at 3.28 Å, 4 Bi at 3.39 Å and 6 In (4 at 3.66 and 2 at 3.71 Å)", "In": "2 Sn at 3.04 Å, 2 Bi at 3.17 Å, 2 In at 3.53 Å and 6 Ca (4 at 3.66 and 2 at 3.71 Å)", "Sn": "6 In at 3.04 Å and 3 Ca at 3.28 Å", "Bi": "3 In at 3.17 Å and 6 Ca at 3.39 Å"}, "lowest_mixture_of_other_formulas": [{"formula": "CaIn2", "space_group": "P6_3/mmc", "share_of_atoms": 0.389, "formation_energy_eV_per_atom": -0.596, "structure_is_from": "the Materials Project"}, {"formula": "Ca3InBi3", "space_group": "Pnma", "share_of_atoms": 0.259, "formation_energy_eV_per_atom": -0.847, "structure_is_by_analogy": true}, {"formula": "Ca5In2Bi6", "space_group": "Pbam", "share_of_atoms": 0.241, "formation_energy_eV_per_atom": -0.781, "structure_is_by_analogy": true}, {"formula": "Sn", "share_of_atoms": 0.111}], "energy_above_that_mixture_meV_per_atom": 101}, "notes_on_the_results": {"notes": ["In a separate calculation of its elastic constants at 0 K, a strain lowered the structure's energy, so it came out mechanically unstable. These values are for it undistorted.", "The formation energy is relative to fcc Ca, fcc In, grey Sn and rhombohedral Bi.", "No lower state came from starting with parallel or opposed spins."], "on_the_method": {"known_error": "On compounds with a large volume per atom in our tests, it missed measured formation enthalpies by 0.06 eV per atom and volumes by 1.7% on average. Its competing phases and elements may have used any of our builds. Put on one zero, their energies agreed within 0.13 meV per atom in nine of ten, but about one magnetic run in fifty ended in another state."}}, "run_times": {"relaxation_and_ground_state": ["The learned potential PET-MAD, first guess at the structure, which DFT may not use (9 atoms): 13 s on 4 vCPUs (AMD EPYC).", "r²SCAN+rVV10 single point, 7 runs (9 atoms): from 13 s (200 k-points, light settings) to 25 s (200 k-points, spin-polarised, light settings) on 4 vCPUs (AMD EPYC), summing to 2.3 min.", "r²SCAN+rVV10 single point, 5 runs (spin-polarised, light settings): from 11 s (18 atoms, 100 k-points) to 30 s (18 atoms, 144 k-points) on 16 vCPUs (AMD EPYC), summing to 1.7 min.", "r²SCAN+rVV10 relaxation, 2 runs (9 atoms): 12 s (200 k-points, 5 steps) and 14 s (396 k-points, 4 steps) on 16 vCPUs (AMD EPYC).", "r²SCAN+rVV10 single point with band energies (9 atoms, 225 k-points, bands at 98 k-points): 15 s on 16 vCPUs (AMD EPYC).", "r²SCAN+rVV10 single point with density of states (9 atoms, 112 k-points, 896-point k-mesh for the density of states): 13 s on 16 vCPUs (AMD EPYC).", "r²SCAN+rVV10+SOC single point with density of states (9 atoms, 112 k-points, 896-point k-mesh for the density of states): 37 s on 16 vCPUs (AMD EPYC).", "Together these used 62 vCPU-minutes."]}}